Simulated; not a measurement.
{"formula": "FePd5Pt6", "space_group": "Cmmm", "property": "magnetic moments under pressure", "method": {"name": "r²SCAN, from cells of slightly less and more volume with the shape and atoms relaxed, at 0 K", "program": "dft", "known_error": "In our tests of r²SCAN on three strongly magnetic metals, the net moment's fall with pressure was within 12% of the measured one in two of them, but three times too small in YFe₂, and in 29 crystals whose d ln m/d ln V was 1 or more, another meta-GGA found no magnetic order in half, and typically differed by a factor of two in the rest."}, "notes": ["The values leave out spin–orbit coupling.", "The remaining notes are on the crystal's structure and ground state.", "r²SCAN puts the magnetic metals Cr, Fe and Co too low in energy beside many of their compounds, so one that has been made can seem unstable, most of all where that element is among its competing phases.", "r²SCAN can give a metal moments that are too large, or that the real one lacks, and can choose the wrong order."], "structure": {"cell": {"a": 3.887, "b": 11.706, "c": 7.866}, "sites": [["Fe", "2a", 0, 0, 0], ["Pd", "2d", 0, 0, 0.5], ["Pd", "4i", 0, 0.3366, 0], ["Pd", "4j", 0, 0.3347, 0.5], ["Pt", "4l", 0, 0.5, 0.2412], ["Pt", "8n", 0, 0.1651, 0.2461]], "relaxed_in": "r²SCAN", "starting_structure": "a guess, made by putting other elements into another crystal's structure, and relaxing or resizing it with learned potentials"}, "values": {"log_moment_slope_with_log_volume": 0.99, "hydrostatic_bulk_modulus_GPa": 224}, "ground_state": {"method": "r²SCAN", "program": "dft", "energy_above_hull_meV_per_atom": 4, "magnetic_order": "ferromagnetic"}, "notes_on_the_results": {"notes": ["With 2% less and more volume (steps of 0.02 in ln V), and the shape and atoms relaxed, in the same magnetic order, the pressure changes by +4.73 and −4.25 GPa, which is a bulk modulus of 224 GPa. Each 1% of volume changes a by 0.33%, b by 0.30% and c by 0.37%.", "The integral of the spin density's size, which is 0.66 μB per atom, changes by −2.06% when squeezed and by +1.90% when stretched, so d ln m/d ln V is 0.99. The net moment changes by −0.146 and +0.133 μB per formula unit."]}, "run_times": {"this_property": ["r²SCAN relaxation in a fixed cell, 6 runs (12 atoms, 540 k-points, spin-polarised): from 25 s to 91 s (both of those: 3 steps) on 16 vCPUs, summing to 5.6 min."]}}